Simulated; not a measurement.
{"molecule": "WS3", "what": "The cross section and rate for the ionisation of tungsten trisulfide by electrons, with its polarisability, in the gas", "formula": "S3W", "about": "Each species is calculated as one molecule in vacuum, in its lowest form found. Molecules are chosen to fill series, and some have never been made.", "series": ["The ions of MS3, in the gas", "The ions of WO₃₋ₙSₙ, in the gas", "The ions of WSₙ, in the gas"], "method": {"structure": "The lowest form found of the neutral, a singlet, from starts that the learned potential OrbMol-v2 proposed. It was relaxed in ωB97X-D3(BJ), in PySCF.", "cross_section": "The binary-encounter-Bethe (BEB) model of Kim and Rudd (Phys. Rev. A 50, 3954), a formula with no fitted constant, on the binding and kinetic energies of Hartree–Fock orbitals from PySCF 2.15.1. Those are in def2-TZVP. The level with the largest share (95%) of the orbital that ωB97X-D3(BJ)'s ion lacks is moved to ωB97M-V's vertical ionisation energy, as is any that lies above that, and the others keep Hartree–Fock's energies, which are often too deep. The rates depend strongly on those levels, so they're rougher than the peak. It's the total over all the ions that a collision gives, but leaves out excitation followed by autoionisation. Orbitals of like energies are listed together. Atoms beyond Ne have that basis uncontracted, and SBKJC core potentials, after Huo and Kim (Chem. Phys. Lett. 319, 576). Ionisation from those cores is left out.", "on_G₀W₀'s_levels": "The same sum, on ωB97X-D3(BJ)'s orbitals in that basis, with their binding energies from PySCF's G₀W₀ (density-fitted, by analytic continuation), and with no level moved. Each estimates a band of the photoelectron spectrum, without spin–orbit coupling, though beyond about 20 eV a real band often breaks up into satellites. Levels that DFT puts deeper than 40 eV only keep DFT's energies, and are marked so. A level's make-up is Löwdin's, in the free atoms' orbitals.", "dipole_and_polarisability": "ωB97M-V without its VV10 term, in PySCF, with all electrons in x2c-TZVPPall and diffuse functions. The polarisability is the electronic part alone, from the dipole in small static fields."}, "checks_against_measurements": ["On 1 measured peak cross section of a transition metal's compound, BEB on Hartree–Fock's levels is off by 0.30 Å² (2.0%), but that is too few to judge. BEB on G₀W₀'s levels is off by 9.7%.", "The rates, and the cross sections away from the peak, aren't checked.", "On 23 measured first photoelectron bands of transition metals' compounds (mostly closed shells), G₀W₀ is off by a mean of 0.25 eV (2.6%) and at most 0.7 eV, which passes the limit of 5% that was set beforehand. Their deeper levels aren't checked.", "On 16 measured polarisabilities (of hydrides, halides, three metallocenes and OsO4), ωB97M-V is off by a mean of 0.31 Å³ (3.6%), which passes the limit of 6% that was set beforehand, as do its trends. It had no case like this one, so this counts as unchecked."], "doubts": ["Some of these results are doubtful; see the notes after them."], "vertical_ionisation_energy_eV": {"ωB97M-V": 8.93, "PBE0-D3(BJ)": 8.83, "r²SCAN-D4": 8.76, "B2GP-PLYP-D3(BJ)": 9.05, "CCSD(T)": 8.9}, "Hartree–Fock_orbitals_[binding_eV,kinetic_eV,electrons]": [[9.3, 20.0, 2, "moved to the ionisation energy"], [10.4, 19.6, 4], [11.4, 19.4, 2], [12.6, 25.2, 4], [13.2, 22.1, 2], [13.4, 27.0, 4], [24.6, 15.9, 4], [25.5, 13.3, 2], [56.7, 49.7, 6], [97.0, 36.7, 2]], "BEB_cross_section_Å²": {"10 eV": 0.245, "12 eV": 1.27, "15 eV": 3.9, "20 eV": 7.89, "30 eV": 12.4, "50 eV": 15.4, "70 eV": 15.5, "100 eV": 14.5, "200 eV": 10.9, "500 eV": 6.15, "1000 eV": 3.67}, "its_peak": {"eV": 61, "Å²": 15.6}, "BEB_rate_coefficient_for_Maxwellian_electrons_m³_per_s": {"kT = 2 eV": {"value": 6.8e-16, "with_the_methods'_highest_and_lowest_ionisation_energies": [6.5e-16, 7.1e-16]}, "kT = 3 eV": {"value": 5e-15, "with_the_methods'_highest_and_lowest_ionisation_energies": [4.9e-15, 5.1e-15]}, "kT = 5 eV": {"value": 2.9e-14, "with_the_methods'_highest_and_lowest_ionisation_energies": [2.8e-14, 2.9e-14]}, "kT = 10 eV": {"value": 1.3e-13, "with_the_methods'_highest_and_lowest_ionisation_energies": [1.3e-13, 1.3e-13]}}, "on_G₀W₀'s_levels": {"G₀W₀_levels_[binding_eV,kinetic_eV,electrons,make-up]": [[8.9, 20.4, 2, "99% S 3p"], [9.9, 19.8, 4, "93% S 3p"], [11.0, 20.3, 2, "79% S 3p"], [11.6, 27.6, 4, "55% S 3p, 40% W 5d"], [12.1, 22.9, 2, "69% S 3p"], [12.1, 26.5, 4, "54% S 3p, 41% W 5d"], [20.8, 15.6, 4, "86% S 3s"], [21.2, 13.2, 2, "77% S 3s"], [50.9, 49.7, 6, "98% W 5p", "DFT's"], [86.6, 37.2, 2, "97% W 5s", "DFT's"]], "BEB_cross_section_Å²": {"10 eV": 0.275, "12 eV": 1.66, "15 eV": 5.03, "20 eV": 9.33, "30 eV": 14.5, "50 eV": 17.4, "70 eV": 17.4, "100 eV": 16.2, "200 eV": 12.1, "500 eV": 6.77, "1000 eV": 4.03}, "its_peak": {"eV": 59, "Å²": 17.6}, "BEB_rate_coefficient_for_Maxwellian_electrons_m³_per_s": {"kT = 2 eV": 8.7e-16, "kT = 3 eV": 6.3e-15, "kT = 5 eV": 3.5e-14, "kT = 10 eV": 1.5e-13}, "agreement": "Its first level, at 8.93 eV, is within 1% of ωB97M-V's vertical ionisation energy. Its peak is 13% above that on Hartree–Fock's levels, and its rate at kT = 3 eV is 26% above theirs."}, "in_ωB97M-V": {"dipole_moment_D": 3.3, "mean_polarisability_Å³": 15.9}, "atoms_in_ωB97X-D3(BJ)_Å": "W 0.000 0.000 0.000; S 0.629 0.601 -1.924; S 1.614 -0.920 1.004; S -1.580 -1.388 -0.192", "notes_on_the_results": {"doubts": ["In the reference determinant of B2GP-PLYP-D3(BJ), WS3⁺ at the neutral's structure is a mixture of spins (⟨S²⟩ is 1.02, against 0.75 for a pure doublet), which makes B2GP-PLYP-D3(BJ) less sure."]}, "run_times": ["ωB97X-D3(BJ) relaxations of a neutral species, with its vibrations, and its single points in four functionals and with spin–orbit coupling, and its ions at that structure, its Hartree–Fock orbitals and its dipole in small fields, in PySCF (4 atoms): 714 s on 4 vCPUs (AMD EPYC).", "ωB97X-D3(BJ) single points of a neutral and its cation, with the neutral's Hartree–Fock orbitals and G0W0 levels, in PySCF (4 atoms): 59 s on 4 vCPUs (AMD EPYC)."]}